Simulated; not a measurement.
{"formula": "Pd8Au2Ge", "space_group": "C2/m", "property": "Mössbauer parameters", "of": {"nucleus": "197Au"}, "method": {"name": "r²SCAN", "program": "dft", "known_error": "Those of linear gold(I) were 11 to 38% too small, and those of square-planar gold(III) up to 1.9 mm/s off, most of all where the measured one is near zero."}, "notes": ["Spin–orbit coupling is left out, which can move the gradients at and beside Au. In our tests it moved some heavy elements' by next to nothing, and Bi's in Bi₂Se₃ by over half."], "structure": {"cell": {"a": 14.199, "b": 4.22, "c": 5.734, "beta": 99.43}, "sites": [["Pd", "4i", 0.0875, 0, 0.4275], ["Pd", "4i", 0.1645, 0, 0.9041], ["Pd", "4i", 0.3512, 0, 0.8184], ["Pd", "4i", 0.465, 0, 0.2543], ["Au", "4i", 0.2789, 0, 0.3514], ["Ge", "2a", 0, 0, 0]], "relaxed_in": "r²SCAN", "starting_structure": "a calculated one from the Alexandria database"}, "values": {"sites": {"Au": {"isomer_shift_mm_per_s": null, "quadrupole_splitting_mm_per_s": -0.18, "Vzz_1e21_V_per_m2": -1.69, "asymmetry": 0.18, "Vzz_axis": "at 45° to its shortest bond (to Pd)"}}}, "ground_state": {"method": "r²SCAN", "program": "dft", "energy_above_hull_meV_per_atom": 25, "magnetic_order": "none"}, "notes_on_the_results": {"notes": ["The parameters are for atoms at rest. Velocities are for the γ ray of 77.3 keV. The splitting has the sign of eQVzz, for the ground level's tabulated quadrupole moment Q of +547 mb (Stone, IAEA, INDC(NDS)-0833, 2021).", "At Au the isomer shift comes out as +0.89 mm/s.", "By Löwdin's projections in the DFT code, Au's d orbitals hold 9.73 electrons, and dxy + dx²−y² − (dxz + dyz)/2 − dz² is 0.00, with z along the axis of Vzz. These counts move charge from anions to cations, so they compare only between sites with like neighbours, and to about 0.03 electron. A positive imbalance makes Vzz more positive, but uneven p orbitals, which aren't counted, often outweigh it.", "The isomer shift is against a source in Pt, from the density at the nucleus by a straight line that is fitted to the measured shifts of 12 sites. It misses those by nearly a fifth of their range, so the shift isn't given as a value."]}, "run_times": {"this_property": ["r²SCAN single point with electric field gradients (11 atoms, 1,200 k-points): 55 s on 16 vCPUs (Intel Xeon).", "r²SCAN single point with electric field gradients on a coarser k-mesh as a check (11 atoms, 576 k-points): 38 s on 4 vCPUs (Intel Xeon).", "r²SCAN single point (11 atoms, 576 k-points): 26 s on 16 vCPUs (AMD EPYC).", "Together these used 24 vCPU-minutes."]}}